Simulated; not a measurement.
{"formula": "SnReO4Cl", "space_group": "Pmn2_1", "property": "effective masses", "method": {"name": "r²SCAN+rVV10 without spin–orbit coupling or phonons, as the bare bands' conductivity masses, averaged over each edge's carriers at 300 K", "program": "The DFT code and BoltzTraP2 26.3.1"}, "notes": ["A carrier's mass is the harmonic mean over directions.", "The distance to the next band is the least at one k-point, among the states within 0.1 eV of the edge.", "Spin–orbit coupling on its heavy atoms can change the masses markedly.", "Coordinates of k are in the reciprocal axes of the conventional cell.", "The remaining notes are on the crystal's structure and ground state.", "The gap in r²SCAN+rVV10 is typically 20 to 30% too narrow, by our tests."], "caution": "Some of these results are doubtful; see the notes after them.", "values": {"electron_mass_mₑ": 3.3, "electron_masses_by_direction_mₑ": {"along b": 2.7, "along c": 3.6, "along a": 4.1}, "electron_density_of_states_mass_mₑ": 6.4, "effective_density_of_conduction_states_at_300_K_per_cm3": 4e+20, "conduction_bottom_at": "zone-boundary point k = (0.5, 0, 0.5)", "distance_to_the_next_conduction_band_eV": 0.0, "hole_mass_mₑ": 8.2, "hole_masses_by_direction_mₑ": {"along a": 5.4, "along b": 8.8, "along c": 14}, "hole_density_of_states_mass_mₑ": 14, "effective_density_of_valence_states_at_300_K_per_cm3": 1.3e+21, "valence_top_at": "zone-boundary point k = (0.5, 0, 0.5)", "distance_to_the_next_valence_band_eV": 0.0}, "structure": {"cell": {"a": 5.675, "b": 9.383, "c": 4.524}, "sites": [["Sn", "2a", 0, 0.1755, 0], ["Re", "2a", 0, 0.6343, 0.0558], ["O", "2a", 0, 0.4599, 0.1705], ["O", "2a", 0, 0.6312, 0.6783], ["O", "4b", 0.2555, 0.7229, 0.1685], ["Cl", "2a", 0, 0.9629, 0.6349]], "relaxed_in": "r²SCAN+rVV10", "starting_structure": "a calculated one, made by putting other elements into a structure from the Materials Project or the Crystallography Open Database and relaxing it with the learned potential PET-OMat"}, "ground_state": {"method": "r²SCAN+rVV10", "program": "dft", "energy_above_hull_meV_per_atom": 97, "magnetic_order": "none"}, "notes_on_the_results": {"notes": ["Two bands meet at the conduction bottom, to within 5 meV.", "Two bands meet at the valence top, to within 5 meV."], "on_the_method": {"known_error": "We have no test on bands as narrow as its electrons' and holes', whose masses depend strongly on the functional, and whose real carriers often hop as small polarons."}}, "run_times": {"this_property": ["r²SCAN+rVV10 single point with band energies, 5 runs (14 atoms, 48 k-points): from 13 s (bands at 54 k-points) to 24 s (bands at 320 k-points) on 16 vCPUs (Intel Xeon), summing to 1.7 min.", "r²SCAN+rVV10 single point with band energies (14 atoms, 48 k-points, bands at 2 k-points): 13 s on 4 vCPUs (Intel Xeon).", "BoltzTraP2, band interpolation and Boltzmann transport (14 atoms, 6 bands, 533 irreducible k-points): 5 s on 4 vCPUs (AMD EPYC).", "Together these used 28 vCPU-minutes."]}}